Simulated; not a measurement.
{"formula": "MnPaSeS2", "space_group": "P2_1/m", "property": "relaxed structure and formation energy", "method": {"name": "r²SCAN", "program": "dft", "known_error": "On compounds of Pa to Cm in our tests, with or without rVV10, it missed over 50 measured formation enthalpies by 0.07 to 0.08 eV per atom and 147 volumes by 2.2% on average. Its competing phases and elements may have used any of our builds. Put on one zero, their energies agreed within 0.13 meV per atom in nine of ten, but about one magnetic run in fifty ended in another state."}, "notes": ["A learned potential took the relaxation's first steps, and DFT finished it. No distortion of lower symmetry was looked for, except any that an order of spins or orbitals brings, so the crystal may be unstable against one.", "The values with spin–orbit coupling rest on a further run, with no atom moved and the spins started along c. All the others leave it out. With Pa to Cm we haven't tested the coupling's effect on the formation energy against measurement, and it can differ much between functionals and between programs.", "The hull is built from a list of measured and predicted phases of these elements, in the same method. Most of those were relaxed by a learned potential and then loosely by DFT, which in a few left the potential's cell as it was.", "In our tests the cohesive energies of 22 transition metals missed by 0.4 eV per atom on average, and a compound carries its elements' errors in proportion.", "In our tests the cohesive energies of Th to Cm missed by up to 1 eV per atom.", "A label such as S1 counts that element's sites, in the structure's order.", "Our list of phases has no other structure of this formula, so none was compared.", "Few compounds of Pa have been made, so a missing competing phase is likelier than usual.", "A partly filled 5f shell has several states in r²SCAN, and a calculation can end in one that is up to 0.1 eV per atom above the lowest, with another gap and another ranking of the magnetic orders.", "The moments on protactinium are the spins alone, without the orbital moment, which opposes the spin and is usually as large or larger. The real moments on protactinium, and their order, may be quite different, or they may vanish.", "Protactinium has no stable isotope, so this crystal is radioactive.", "Its gap is called direct or indirect in the zone of the magnetic cell, which is twice as large as the crystal's primitive cell and folds its bands. r²SCAN puts the filled 5f levels of protactinium too high and the empty ones too low, so the real gap may be much wider than r²SCAN's.", "r²SCAN can choose the wrong magnetic order, or give one to a crystal that really has none."], "structure": {"cell": {"a": 7.373, "b": 3.808, "c": 8.418, "beta": 111.22}, "sites": [["Mn", "2e", 0.1947, 0.25, 0.181], ["Pa", "2e", 0.7663, 0.25, 0.2744], ["Se", "2e", 0.5645, 0.25, 0.8478], ["S", "2e", 0.0631, 0.25, 0.8613], ["S", "2e", 0.1843, 0.25, 0.4744]], "relaxed_in": "r²SCAN", "before_relaxation": {"source": "a calculated one from the Alexandria database", "space_group": "P2_1/m", "cell": {"a": 7.206, "b": 3.829, "c": 8.357, "beta": 111.46}, "sites": [["Mn", "2e", 0.1904, 0.25, 0.182], ["Pa", "2e", 0.7691, 0.25, 0.2735], ["Se", "2e", 0.567, 0.25, 0.8535], ["S", "2e", 0.0593, 0.25, 0.8596], ["S", "2e", 0.1905, 0.25, 0.4776]]}}, "values": {"formation_energy_eV_per_atom": -1.489, "energy_above_hull_meV_per_atom": 53, "cohesive_energy_eV_per_atom": 5.1, "band_gap_eV": 0.3, "gap_is_direct": false, "least_direct_gap_eV": 0.4, "density_g_per_cm3": 6.47, "volume_Å3_per_atom": 22.04, "magnetic_order": "antiferromagnetic", "kind_of_order_is_decided_in_this_method": true, "net_moment_μB_per_formula_unit": 0.0, "formation_energy_with_spin_orbit_eV_per_atom": -1.491, "band_gap_with_spin_orbit_eV": 0.25, "dimensions_of_bonding": 3, "is_polar": false, "nearest_neighbours_Å": {"Mn–S": 2.5, "Mn–Se": 2.67, "Pa–S": 2.75}, "neighbours": {"Mn": "4 S (1 at 2.50, 1 at 2.51 and 2 at 2.62 Å) and 2 Se at 2.67 Å [MnS₄Se₂ octahedron, angles 82 to 110°]", "Pa": "5 S (2 at 2.75, 2 at 2.77 and 1 at 2.93 Å) and 3 Se (2 at 2.97 and 1 at 3.35 Å)", "Se": "2 Mn at 2.67 Å (91° apart) and 3 Pa (2 at 2.97 and 1 at 3.35 Å)", "S1": "3 Mn (1 at 2.51 and 2 at 2.62 Å) and 2 Pa at 2.75 Å", "S2": "1 Mn at 2.50 Å and 3 Pa (2 at 2.77 and 1 at 2.93 Å)"}, "shortest_distances_of_other_pairs_Å": {"Mn–Pa": 3.52, "Mn–Mn": 3.81, "Pa–Pa": 3.81}, "lowest_mixture_of_other_formulas": [{"formula": "PaSeS", "space_group": "Pnma", "share_of_atoms": 0.6, "formation_energy_eV_per_atom": -1.824, "structure_is_by_analogy": true}, {"formula": "MnS", "space_group": "F-43m", "share_of_atoms": 0.4, "formation_energy_eV_per_atom": -1.12, "structure_is_from": "the Materials Project"}], "energy_above_that_mixture_meV_per_atom": 53}, "notes_on_the_results": {"notes": ["Through its 2 Se and 4 S, Mn shares a face with 1 Pa, edges with 4 Mn and 3 Pa, and corners with 6 Pa. Through its 3 Se and 5 S, Pa shares faces with 1 Mn and 2 Pa, edges with 3 Mn and 4 Pa, and corners with 6 Mn.", "The formation energy is relative to antiferromagnetic δ-Mn (lower in r²SCAN than its usual form), tetragonal Pa, trigonal Se and orthorhombic S₈.", "The MnS in the mixture lies 45 meV per atom below its usual form, which is in space group Fm-3m (COD 9008675).", "Spin–orbit coupling changes the gap by at most a third, and on average narrows the direct gaps by under a third of the least one, so the bands are taken not to be inverted by it."]}, "run_times": {"relaxation_and_ground_state": ["The learned potential PET-OMat, first guess at the structure, which DFT may not use (10 atoms): 12 s on 4 vCPUs (AMD EPYC).", "r²SCAN single point (10 atoms, 50 k-points, spin-polarised): 28 s on 4 vCPUs (Intel Xeon).", "r²SCAN single point, 26 runs (spin-polarised): from 8 s (10 atoms, 200 k-points, light settings) to 86 s (20 atoms, 105 k-points, light settings) on 16 vCPUs (Intel Xeon), summing to 12 min.", "r²SCAN relaxation, 4 runs (spin-polarised): from 21 s (10 atoms, 96 k-points, 7 steps) to 81 s (10 atoms, 192 k-points, 7 steps) on 16 vCPUs (Intel Xeon), summing to 2.9 min.", "r²SCAN single point with band energies, 3 runs (20 atoms, spin-polarised): from 18 s (30 k-points, bands at 14 k-points) to 2.1 min (120 k-points, bands at 116 k-points) on 16 vCPUs (Intel Xeon), summing to 3.2 min.", "r²SCAN+SOC single point with band energies, 2 runs (20 atoms, 30 k-points): 50 s (with a search for the band edges over many further k-points) and 72 s (bands at 14 k-points) on 16 vCPUs (Intel Xeon).", "Together these used 5.4 vCPU-hours."]}}